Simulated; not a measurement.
{"material": "amorphous Dy₀.₆Hf₀.₄O₁.₇ on GaN", "family": "amorphous insulators on GaN and silicon carbide", "design": {"channel": "GaN", "host": "Dy", "guest": "Hf", "share": 0.4, "nitrogen": 0}, "what": "one cell of amorphous Dy₀.₆Hf₀.₄O₁.₇", "formula": "Dy22Hf15O63", "method": "Quenched from the melt with the learned potential PET-MAD, which also gave the vibrations, and relaxed with its cell in r²SCAN (our DFT code). The gap with vibrations is from one snapshot, so its difference from the gap at rest is noisy. A gap is at Γ. It passes over one filled level for every 20 anions, and up to as many empty ones that are spread over fewer than ten atoms. The optical permittivity is from r²SCAN in VASP.", "check_against_measurements": {"summary": "Barriers for holes were compared with 18 photoemission values from three groups, mostly of simple oxides on GaN. A change of insulator within one group's values was 0.63 eV off, against 1.03 eV for predicting no change, but among the metal oxides alone it was hardly better than predicting no change. Barriers for electrons failed the same check (1.6 eV off, no better than no change), and oxynitrides, the interface's own dipole and the other properties are unchecked.", "properties": {"barrier for holes": {"bar": "missed, with an error in a change of 0.63 eV, where 0.5 was allowed and predicting no change gives 1.03", "least_change_taken_as_resolved": "0.65 eV"}}, "failed": {"barrier for electrons": "an error in a change of 1.63 eV, against a bar of 0.50 and 1.60 for predicting no change"}}, "known_limit": "Against 12 measured cases on GaN and SiC, ten of this method's conduction edges were within about 0.8 eV, as often high as low. MgO's was about 3 eV too low, and that of an oxide of Al and Ti 1.5 eV too high. So a change in the barrier for electrons between insulators was no better than predicting none. Where our DFT code holds a lanthanide's 4f shell in the core, it uses pslibrary's PAW files with an added f projector. That projector was set by agreement with VASP, so a repeat in VASP isn't wholly independent.", "caveats": ["The learned potential treated Dy as Y. DFT has Dy with its 4f shell in the core, so the edges leave out any 4f levels.", "By our own rule, a cell is partly crystallised if its cations' strongest Bragg peak is over half a perfect crystal's. Glassy ones have 0.15 to 0.4 of it, and some lie between.", "The hybrid's gaps of these glasses can miss those of real films by about 2 eV either way. Silica's is 9.9 eV against a measured 8.9 (Afanas'ev and Stesmans, 2000), and MgO's barriers on GaN are 2.3 eV for holes and 0.1 for electrons, against a measured 1.2 and 2.8 (Supardan and colleagues, 2019)."], "quench_ps": 13.8, "partly_crystallised": false, "density_g_cm3": 8.037, "optical_permittivity_zz": 3.686, "gap_ev": {"r2scan": 4.21, "hse06": 5.231, "dielectric_dependent_pbe0": 6.166, "dielectric_dependent_pbe0_with_vibrations": 5.935}, "cations": {"Dy": {"anions_around": 6.273, "median_bond_angstrom": 2.292}, "Hf": {"anions_around": 5.733, "median_bond_angstrom": 2.065}}, "largest_force_left_ev_angstrom": 0.033, "structure_from_learned_potential": {"lattice_angstrom": [[11.479, 0.0, 0.0], [0.0, 11.479, 0.0], [0.0, 0.0, 11.479]], "sites_fractional": [["O", 0.2325, 0.0796, 0.0991], ["Hf", 0.9771, 0.2585, 0.6958], ["O", 0.1535, 0.7495, 0.6696], ["O", 0.8189, 0.8221, 0.7621], ["Dy", 0.675, 0.7073, 0.0489], ["Hf", 0.2834, 0.815, 0.5561], ["O", 0.9043, 0.1188, 0.6263], ["Dy", 0.1959, 0.3272, 0.501], ["O", 0.323, 0.5899, 0.8453], ["O", 0.0551, 0.6296, 0.0974], ["Dy", 0.8609, 0.0112, 0.8076], ["O", 0.2231, 0.2488, 0.9017], ["O", 0.6752, 0.0447, 0.7671], ["O", 0.8952, 0.9305, 0.4649], ["O", 0.5844, 0.3749, 0.7055], ["Dy", 0.4292, 0.5027, 0.5863], ["Dy", 0.1342, 0.419, 0.1503], ["Dy", 0.5535, 0.8543, 0.3403], ["O", 0.9449, 0.8169, 0.2325], ["Dy", 0.5679, 0.1828, 0.7004], ["O", 0.753, 0.0196, 0.9814], ["O", 0.7587, 0.138, 0.2431], ["Hf", 0.2764, 0.4192, 0.8484], ["Dy", 0.9348, 0.5495, 0.9416], ["O", 0.3257, 0.4471, 0.4237], ["O", 0.1428, 0.4754, 0.955], ["O", 0.3264, 0.8134, 0.9421], ["O", 0.6847, 0.2052, 0.5528], ["O", 0.136, 0.856, 0.4494], ["Hf", 0.7036, 0.3743, 0.5667], ["Hf", 0.4514, 0.7217, 0.8453], ["O", 0.4021, 0.7737, 0.2409], ["Dy", 0.441, 0.3681, 0.2843], ["O", 0.7474, 0.5361, 0.9446], ["O", 0.9482, 0.6186, 0.3717], ["O", 0.9763, 0.1811, 0.8544], ["O", 0.2707, 0.5531, 0.1833], ["O", 0.5062, 0.5548, 0.2834], ["O", 0.9534, 0.588, 0.7614], ["Hf", 0.9816, 0.7585, 0.7296], ["Dy", 0.1574, 0.1623, 0.2594], ["Dy", 0.5877, 0.4785, 0.8718], ["Dy", 0.7013, 0.7242, 0.6386], ["O", 0.243, 0.1368, 0.4275], ["O", 0.3517, 0.6656, 0.4902], ["O", 0.5045, 0.0489, 0.0689], ["Hf", 0.3574, 0.6256, 0.3138], ["O", 0.8087, 0.3945, 0.4154], ["Dy", 0.3442, 0.9204, 0.1197], ["Hf", 0.029, 0.817, 0.0631], ["O", 0.4119, 0.9064, 0.4787], ["O", 0.5504, 0.6273, 0.7267], ["O", 0.1321, 0.188, 0.6365], ["O", 0.4165, 0.1489, 0.6033], ["O", 0.6657, 0.8718, 0.1757], ["O", 0.0582, 0.3953, 0.6046], ["O", 0.4251, 0.0145, 0.2713], ["Hf", 0.0985, 0.1302, 0.9794], ["Dy", 0.0681, 0.0274, 0.5506], ["O", 0.3053, 0.3832, 0.6786], ["O", 0.6437, 0.7383, 0.4594], ["O", 0.4243, 0.377, 0.9253], ["Dy", 0.2844, 0.1349, 0.7419], ["O", 0.6211, 0.021, 0.3917], ["O", 0.3675, 0.8109, 0.7167], ["Hf", 0.9793, 0.7955, 0.4116], ["O", 0.745, 0.5573, 0.5726], ["Dy", 0.8184, 0.9772, 0.152], ["Hf", 0.2101, 0.8668, 0.8003], ["O", 0.1852, 0.8166, 0.1263], ["O", 0.9884, 0.9855, 0.0293], ["O", 0.4954, 0.2096, 0.3648], ["O", 0.926, 0.7228, 0.5677], ["O", 0.0873, 0.7652, 0.8988], ["Hf", 0.5922, 0.0044, 0.9192], ["O", 0.8428, 0.3674, 0.6772], ["O", 0.5352, 0.267, 0.147], ["Dy", 0.7925, 0.0886, 0.4496], ["O", 0.0274, 0.9329, 0.7357], ["Hf", 0.909, 0.6196, 0.2032], ["O", 0.0436, 0.2314, 0.115], ["O", 0.8703, 0.7232, 0.0338], ["O", 0.2354, 0.9719, 0.6443], ["O", 0.5785, 0.8347, 0.9043], ["O", 0.0937, 0.3424, 0.3282], ["Dy", 0.3887, 0.2129, 0.0277], ["Dy", 0.6757, 0.5677, 0.3809], ["Hf", 0.4068, 0.0783, 0.4441], ["Dy", 0.9325, 0.5257, 0.5664], ["O", 0.2026, 0.0214, 0.8761], ["Dy", 0.9067, 0.2966, 0.2786], ["O", 0.2883, 0.2981, 0.1815], ["O", 0.4613, 0.1204, 0.8532], ["O", 0.9783, 0.1365, 0.3678], ["O", 0.5642, 0.4381, 0.4728], ["O", 0.9307, 0.4518, 0.157], ["Dy", 0.235, 0.6505, 0.0178], ["O", 0.7379, 0.6204, 0.2099], ["Hf", 0.5738, 0.1187, 0.2319], ["O", 0.5185, 0.6228, 0.9776]]}, "structure_after_r2scan": {"lattice_angstrom": [[11.413, -0.0, -0.074], [-0.0, 11.752, 0.01], [-0.074, 0.01, 11.185]], "sites_fractional": [["O", 0.2325, 0.0806, 0.104], ["Hf", 0.9769, 0.2571, 0.6966], ["O", 0.148, 0.755, 0.6612], ["O", 0.8176, 0.828, 0.7637], ["Dy", 0.6792, 0.7112, 0.0485], ["Hf", 0.2837, 0.8125, 0.5493], ["O", 0.9043, 0.1198, 0.6258], ["Dy", 0.1971, 0.3271, 0.5052], ["O", 0.3272, 0.5826, 0.8435], ["O", 0.0556, 0.6313, 0.0948], ["Dy", 0.8615, 0.0123, 0.8086], ["O", 0.2211, 0.2465, 0.9022], ["O", 0.6752, 0.0504, 0.7664], ["O", 0.8984, 0.9347, 0.4606], ["O", 0.583, 0.3813, 0.705], ["Dy", 0.4316, 0.501, 0.5877], ["Dy", 0.1367, 0.4168, 0.1503], ["Dy", 0.5547, 0.855, 0.3407], ["O", 0.9409, 0.8157, 0.231], ["Dy", 0.5698, 0.1917, 0.705], ["O", 0.7524, 0.0189, 0.984], ["O", 0.757, 0.1382, 0.2459], ["Hf", 0.2746, 0.4164, 0.8486], ["Dy", 0.9316, 0.5494, 0.9391], ["O", 0.3255, 0.4473, 0.4248], ["O", 0.1396, 0.474, 0.952], ["O", 0.3254, 0.8103, 0.9418], ["O", 0.6868, 0.2114, 0.5526], ["O", 0.1364, 0.8603, 0.4423], ["Hf", 0.7065, 0.3764, 0.5666], ["Hf", 0.4511, 0.7212, 0.8451], ["O", 0.4046, 0.7722, 0.2381], ["Dy", 0.4455, 0.3671, 0.2905], ["O", 0.7441, 0.5375, 0.945], ["O", 0.9681, 0.6198, 0.3737], ["O", 0.9733, 0.1782, 0.856], ["O", 0.2685, 0.553, 0.1798], ["O", 0.5072, 0.5524, 0.2771], ["O", 0.9509, 0.5959, 0.7571], ["Hf", 0.9785, 0.7642, 0.728], ["Dy", 0.156, 0.1653, 0.2621], ["Dy", 0.58, 0.4831, 0.877], ["Dy", 0.7036, 0.7189, 0.641], ["O", 0.2374, 0.1302, 0.4347], ["O", 0.3508, 0.6643, 0.4882], ["O", 0.506, 0.048, 0.0708], ["Hf", 0.3606, 0.6248, 0.3087], ["O", 0.8118, 0.4011, 0.4131], ["Dy", 0.3396, 0.9192, 0.1188], ["Hf", 0.0251, 0.8167, 0.0611], ["O", 0.4148, 0.9038, 0.4803], ["O", 0.5498, 0.6257, 0.7271], ["O", 0.1316, 0.1888, 0.6391], ["O", 0.4208, 0.1469, 0.6063], ["O", 0.6713, 0.8693, 0.1762], ["O", 0.0601, 0.3956, 0.609], ["O", 0.424, 0.0104, 0.273], ["Hf", 0.0982, 0.1279, 0.9804], ["Dy", 0.0701, 0.0306, 0.5453], ["O", 0.3094, 0.3801, 0.6772], ["O", 0.6394, 0.7333, 0.4595], ["O", 0.4219, 0.374, 0.9304], ["Dy", 0.2859, 0.1324, 0.7432], ["O", 0.6227, 0.0193, 0.3942], ["O", 0.3637, 0.8066, 0.7139], ["Hf", 0.9789, 0.7979, 0.4119], ["O", 0.7449, 0.555, 0.574], ["Dy", 0.8204, 0.9796, 0.1583], ["Hf", 0.2096, 0.8696, 0.7971], ["O", 0.1823, 0.8158, 0.1271], ["O", 0.9872, 0.9836, 0.0267], ["O", 0.4868, 0.2036, 0.3685], ["O", 0.9116, 0.7256, 0.5647], ["O", 0.0875, 0.7676, 0.8952], ["Hf", 0.5918, 0.0027, 0.918], ["O", 0.8461, 0.3694, 0.6818], ["O", 0.5361, 0.2646, 0.15], ["Dy", 0.7932, 0.0904, 0.4517], ["O", 0.0281, 0.9344, 0.7317], ["Hf", 0.9158, 0.616, 0.2051], ["O", 0.0412, 0.2312, 0.1131], ["O", 0.8723, 0.7186, 0.0254], ["O", 0.2394, 0.9725, 0.6416], ["O", 0.5775, 0.836, 0.8992], ["O", 0.0919, 0.3401, 0.3303], ["Dy", 0.388, 0.2106, 0.0307], ["Dy", 0.674, 0.5676, 0.3795], ["Hf", 0.4018, 0.0721, 0.448], ["Dy", 0.9353, 0.5281, 0.5666], ["O", 0.2058, 0.0194, 0.8792], ["Dy", 0.9062, 0.2974, 0.2758], ["O", 0.2881, 0.2978, 0.1856], ["O", 0.4615, 0.122, 0.8555], ["O", 0.9786, 0.1382, 0.3666], ["O", 0.5638, 0.4337, 0.4667], ["O", 0.9346, 0.4525, 0.1565], ["Dy", 0.2311, 0.6505, 0.0133], ["O", 0.7442, 0.6237, 0.2114], ["Hf", 0.5712, 0.1176, 0.236], ["O", 0.5177, 0.6277, 0.9829]]}, "run_times": ["r²SCAN and HSE06 on the channel's crystal in our DFT code (4 atoms): 11 s on 16 vCPUs (Intel Xeon).", "melt, quench and vibrations of the glass with PET-MAD, 6 runs (100 atoms): 856 to 1,541 s each on 4 vCPUs (AMD EPYC, Intel Xeon).", "r²SCAN relaxation of the glass in our DFT code, 6 runs (100 atoms): 119 to 404 s each on 16 vCPUs (AMD EPYC, Intel Xeon).", "levels of the glass in our DFT code, once with HSE06 and twice with dielectric-dependent PBE0, 6 runs (100 atoms): 365 to 754 s each on 16 vCPUs (AMD EPYC).", "melt and quench of the insulator on the channel with PET-MAD, 10 runs (285 atoms): 618 to 1,987 s each on 16 vCPUs (AMD EPYC, Intel Xeon).", "r²SCAN relaxation of the stack in our DFT code, 10 runs (375 atoms): 428 to 2,221 s each on 16 vCPUs (Intel Xeon)."]}